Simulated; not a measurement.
{"formula": "Zr4ZnC2Sb", "space_group": "P-6m2", "property": "optical response and colour of a metal", "method": {"name": "r²SCAN", "program": "dft", "known_error": "In our tests on 21 metals, its reflectance near 633 nm missed the measured one by 4 percentage points in the median, but by 19 to 28 in copper, TiN and AuAl₂, and in an earlier test by 38 in VN."}, "notes": ["The spectrum is that of independent particles, without local fields or spin–orbit coupling. The free electrons' damping isn't calculated, but taken as 0.1 eV. The transitions between bands are smeared by 0.1 eV, and their lifetimes, which would smooth peaks and dips, are left out.", "A reflectance is a flat surface's at normal incidence, and the colour is that of its mirror reflection in daylight. They and ε are means over polarisations. The film is free-standing and has that mean ε, and the sunlight is AM1.5G. The sphere is far smaller than the wavelength, and a value for a range is a mean over photon energy.", "The lowest plasmon is taken as the first energy at which ε₁ rises through zero with an ε₂ under 2, or under 5 if that zero is sharp. The strongest peak of energy loss can lie far higher. Over 8 eV ε₁ often grazes zero, so the plasmon can be many eV wide, and another zero could have counted. Its energy hasn't been tested against measurement."], "structure": {"cell": {"a": 3.379, "c": 14.155}, "sites": [["Zr", "2g", 0, 0, 0.3358], ["Zr", "2h", "1/3", "2/3", 0.1592], ["Zn", "1a", 0, 0, 0], ["C", "2i", "2/3", "1/3", 0.2474], ["Sb", "1d", "1/3", "2/3", 0.5]], "relaxed_in": "r²SCAN", "starting_structure": "a calculated one from the Open Quantum Materials Database"}, "values": {"unscreened_plasma_energy_of_free_electrons_eV": 3.67, "least_unscreened_plasma_energy_over_polarisations_eV": 2.23, "polarisation_of_plasmon_and_onset": "across c", "lowest_plasmon_eV": 16.56, "interband_onset_eV": null, "reflectance_percent": {"450 nm": 41, "550 nm": 45, "633 nm": 57, "650 nm": 58}, "permittivity_at_633_nm": {"ε1": -6.6, "ε2": 14}, "interband_ε2": {"0.5 eV": 96, "0.75 eV": 43, "1 eV": 35, "1.25 eV": 26, "1.5 eV": 20, "2 eV": 12, "3 eV": 12, "5 eV": 9.3}, "plasmonic_quality_−ε1/ε2_at_633_nm": 0.47, "colour_CIELAB": {"L*": 74, "a*": 7, "b*": 6, "C*": 9}, "sunlight_absorbed_by_an_opaque_piece_percent": 43, "daylight_through_a_10_nm_film_percent": 38, "width_of_hyperbolic_range_eV": 0.0, "absorption_of_a_small_sphere_in_water_um2_per_um3": {"400 to 700 nm": 18, "700 to 1350 nm": 6.0}, "mean_interband_ε2_from_800_to_2500_nm": 40}, "ground_state": {"method": "r²SCAN", "program": "dft", "energy_above_hull_meV_per_atom": 116, "magnetic_order": "none"}, "notes_on_the_results": {"notes": ["The free electrons' plasma energy is 3.67 eV (4.2 across c and 2.2 along c). The plasmon is given for light polarised across c, where the crystal conducts best. That polarisation's ε₁ first rises through zero at 2.44 eV, but with an ε₂ of 11 that is too damped to count as a plasmon. The lowest zero that is sharp, or has little loss, is the plasmon at 16.56 eV.", "Up to 8 eV, the mean ε₂ of the transitions between bands has local peaks of 13 at 3.2 eV and 9.0 at 6.1 eV. For light polarised across c, the ε₂ of the transitions between bands is already over 1 at 0.3 eV, the lowest energy that is looked at, so no onset is given. A clear window, in which it stays under 1 just above the plasmon, is looked for only where the plasmon lies under 5 eV.", "At 633 nm, by axis, ε is −10 + 16i across c and 0.93 + 9.8i along c. Depending on the polarisation, it reflects 66% across c and 40% along c, a contrast of 26 points.", "The absorption of a small sphere of it in water has no strong, clear peak between 0.5 and 5 eV, but rises to 52 μm² per μm³ by 5 eV. The sphere's plasmon needs ε₁ near −3.5 and a small ε₂.", "From 4.07 eV to 5.35 eV, ε₁ is negative for one polarisation and positive for another, and that is the widest of several such stretches. But to count as hyperbolic it has to be larger in size than ε₂ in both, and no such range is 0.05 eV wide. Within that stretch it comes nearest at 4.84 eV, where ε is −1.6 + 8.7i across c and 2.5 + 11i along c."]}, "run_times": {"this_property": ["r²SCAN single point with independent-particle optics (8 atoms, 507 k-points, 105 bands, k·p interpolation between the k-points): 1.7 min on 4 vCPUs (Intel Xeon)."]}}